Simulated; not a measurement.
{"formula": "SrLaAg3", "space_group": "Cmcm", "property": "magnetic moments under pressure", "method": {"name": "r²SCAN, from cells of slightly less and more volume with the shape and atoms relaxed, at 0 K", "program": "dft", "known_error": "In our tests of r²SCAN on three strongly magnetic metals, the net moment's fall with pressure was within 12% of the measured one in two of them, but three times too small in YFe₂, and in 29 crystals whose d ln m/d ln V was 1 or more, another meta-GGA found no magnetic order in half, and typically differed by a factor of two in the rest."}, "notes": ["The remaining notes are on the crystal's structure and ground state.", "r²SCAN can give a metal moments that are too large, or that the real one lacks, and can choose the wrong order."], "caution": "The crystal's structure or ground state is in some doubt; see the notes after the results.", "structure": {"cell": {"a": 4.087, "b": 29.144, "c": 4.647}, "sites": [["Sr", "4c", 0, 0.0717, 0.25], ["La", "4c", 0, 0.794, 0.25], ["Ag", "4c", 0, 0.381, 0.25], ["Ag", "4c", 0, 0.4753, 0.25], ["Ag", "4c", 0, 0.6742, 0.25]], "relaxed_in": "r²SCAN", "starting_structure": "a calculated one from the Alexandria database"}, "values": {"log_moment_slope_with_log_volume": -0.23, "hydrostatic_bulk_modulus_GPa": 42.8}, "ground_state": {"method": "r²SCAN", "program": "dft", "energy_above_hull_meV_per_atom": 35, "magnetic_order": "ferromagnetic", "kind_of_order_is_decided_in_this_method": false}, "notes_on_the_results": {"notes": ["With 2% less and more volume (steps of 0.02 in ln V), and the shape and atoms relaxed, in the same magnetic order, the pressure changes by +0.88 and −0.83 GPa, which is a bulk modulus of 42.8 GPa. Each 1% of volume changes a by 0.64%, b by 0.26% and c by 0.10%.", "The integral of the spin density's size, which is 0.11 μB per atom, changes by +0.52% when squeezed and by −0.41% when stretched, so d ln m/d ln V is −0.23. The net moment changes by +0.009 and −0.007 μB per formula unit.", "The remaining notes are on the crystal's structure and ground state.", "The magnetic order is undecided, since a rougher run with opposed spins, which are slight within the atomic spheres, ended near or below parallel spins and wasn't followed up."]}, "run_times": {"this_property": ["r²SCAN relaxation in a fixed cell, 8 runs (10 atoms, 432 k-points, spin-polarised): from 20 s (2 steps) to 87 s (4 steps) on 16 vCPUs, summing to 7.8 min."]}}